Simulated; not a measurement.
{"material": "amorphous SiO₂/largely crystalline HfO₂ with an oxide layer of 50% Ce and 50% Sn", "family": "dipole layers between amorphous silica and largely crystalline hafnia", "design": {"dopant": "Sn", "codopant": "Ce", "share": 50}, "added_cations_1e14_per_cm2": {"Ce": 3.63, "Sn": 3.63}, "method": "Learned potentials made this structure. NEP89 quenched the two films, and PET-MAD relaxed them, and then, with every mass set to 25 u, melted the middle of the stack at 5000 K, held it at 3200 K for 4.5 ps, cooled it to 1400 K in 9 ps and then to 100 K, and relaxed it. r²SCAN at 500 eV (PAW, Γ point, dipole correction) then relaxed it for up to 12 steps, towards 0.12 eV/Å. Atoms tagged 0 stayed where the potentials put them, and those tagged 2 moved as one body. The undoped stacks' and crystalline oxides' values were calculated beforehand in the DFT code, with the same PAW files. A threshold shift is the vacuum step of a blank, which is the same stack with a layer of HfO₂, less this stack's.", "check_against_measurements": "This method missed its check: for six elements, differences between mean shifts were 0.32 V off, where 0.25 was allowed and predicting no change gives 0.44. That supports a large change's direction, and not its size. The other quantities are unchecked. No measured shift was compared for Ce. No measured shift was compared for Sn.", "limits": "There is no silicon channel, gate metal or fixed charge, and the layer was put at the interface by hand. The potentials have no explicit long-range electrostatics. PET-MAD's energies favour large dipoles more than r²SCAN's do, so it probably exaggerates differences between layers. The slab's free faces can set its gap. The melt's height is fixed by an assumed volume for each oxide, which the added thickness mostly repeats.", "note": "This is one small glass. Its step scatters from glass to glass by 0.6 to 1.2 V, depending on the layer, so only the mean of many is a prediction. A state's shares are as the DFT code divides it among the atoms, and another division would give other shares.", "zero_of_the_shifts": "The blank only adds HfO₂ to HfO₂, which should shift nothing, yet its vacuum step lies 0.26 ± 0.05 V from that of the stack with no layer, for an unknown cause. So the zero of these shifts is unsure by about that much, and those from the blank were mostly more negative than the measured ones.", "threshold_shift_of_all_cells_V": {"mean": -0.331, "standard_error": 0.055, "cells": 119, "mean_from_the_stack_with_no_layer": -0.073}, "r2SCAN": {"vacuum_step_hafnia_less_silica_eV": -1.216, "slab_gap_eV": 1.509, "highest_filled_state_shares": {"Si": 0.0, "O": 0.94, "Hf": 0.02, "Sn": 0.01, "Ce": 0.02}, "lowest_empty_state_shares": {"Si": 0.0, "O": 0.04, "Hf": 0.0, "Sn": 0.0, "Ce": 0.96}, "threshold_shift_V": -0.157, "largest_force_left_eV_per_angstrom": 0.111, "dopants": {"Ce": {"effective_coordination_number": 5.09, "oxygen_bond_angstrom": 2.224, "share_of_its_oxygens_on_Si": 0.35, "share_of_its_oxygens_on_Hf": 0.55}, "Sn": {"effective_coordination_number": 5.17, "oxygen_bond_angstrom": 2.051, "share_of_its_oxygens_on_Si": 0.32, "share_of_its_oxygens_on_Hf": 0.68}}, "Si_O_Si_bridges": 42, "oxygens_on_one_Si": 12, "O_O_bonds": 0}, "structure_from_the_learned_potentials": {"cell_angstrom": [10.5, 10.5, 29.0], "elements": "Si Si Si O Si O Si O O O O Si Si Si Si O O Si O Si Si O O Si O Si O O Si O O Si O Si O Si Si O Si Si Si O O O O O O O O Si O O O O Si O O O O O O O O O O O O O O O O O O Hf Hf O O O O O O O O O Hf O O O O O O O O Hf O O O Hf O Hf O O Hf O Hf Hf Hf O O O Hf O O Hf Hf O O Hf O O Hf Hf O O O Hf Hf O O Hf Hf O Hf O O O O Hf Hf O O Hf O O O O O Sn Ce O O Sn O Sn O Ce O O O O O Ce Sn Ce O O O O", "tags": "101111000111011101011101101001101000010001110000010101001001000001010111211112112111222122212111221211221122222222112222112121111211212112121221111111111111111111111111", "positions_angstrom": [[2.848, 6.11, 11.254], [4.583, 10.281, 5.93], [5.707, 6.329, 11.02], [10.318, 0.541, 11.513], [10.491, 5.044, 14.924], [3.859, 2.196, 11.806], [7.96, 3.932, 8.316], [3.571, 0.845, 5.172], [2.392, 4.998, 7.434], [2.78, 4.567, 11.678], [5.851, 6.834, 9.491], [8.352, 7.616, 11.533], [2.43, 1.911, 5.689], [2.779, 3.237, 12.612], [3.494, 0.688, 11.186], [2.945, 0.778, 9.677], [4.439, 0.126, 7.533], [0.366, 6.473, 13.046], [9.932, 1.533, 7.188], [6.704, 1.545, 13.783], [9.445, 10.122, 10.566], [5.67, 4.739, 11.163], [4.771, 2.489, 8.71], [0.981, 0.834, 12.557], [9.882, 9.584, 16.268], [3.667, 1.329, 8.334], [2.98, 6.283, 9.646], [2.744, 3.464, 5.26], [8.448, 7.494, 6.487], [9.504, 7.214, 12.585], [0.534, 0.343, 13.984], [3.612, 7.319, 6.217], [1.608, 6.87, 12.04], [7.721, 10.218, 5.748], [0.664, 5.128, 5.568], [2.115, 6.365, 8.265], [6.062, 6.389, 7.955], [6.312, 3.087, 14.165], [2.249, 4.91, 5.809], [8.604, 1.15, 8.042], [9.87, 1.815, 5.584], [7.984, 3.77, 9.915], [10.39, 9.01, 9.816], [8.816, 6.922, 10.138], [9.361, 3.34, 5.247], [0.924, 1.578, 5.12], [7.606, 2.42, 7.857], [9.434, 7.773, 7.764], [8.337, 8.736, 5.446], [9.99, 7.547, 9.21], [4.711, 6.505, 7.095], [1.395, 2.393, 12.456], [7.852, 10.403, 7.361], [0.44, 6.696, 14.688], [9.651, 4.77, 5.99], [9.295, 4.494, 7.563], [0.669, 6.492, 8.986], [6.132, 10.405, 5.403], [3.072, 6.178, 5.161], [4.738, 10.2, 11.379], [4.128, 8.732, 5.631], [7.008, 7.414, 7.18], [8.808, 6.131, 5.656], [6.715, 4.896, 7.945], [2.352, 7.602, 7.226], [6.844, 7.123, 11.912], [8.712, 0.802, 5.005], [2.328, 10.487, 12.096], [2.51, 1.845, 7.316], [8.771, 0.716, 9.573], [9.036, 4.532, 15.298], [0.24, 4.842, 13.275], [8.617, 1.719, 23.922], [3.051, 6.939, 19.879], [8.268, 10.397, 19.953], [2.792, 1.525, 16.061], [4.471, 8.746, 20.259], [8.587, 3.47, 21.967], [4.456, 0.078, 18.321], [4.268, 6.882, 11.649], [0.933, 8.705, 23.995], [1.958, 8.691, 19.947], [6.867, 7.096, 18.3], [4.863, 3.451, 18.548], [4.742, 5.207, 22.452], [8.621, 8.711, 23.931], [8.584, 10.458, 21.975], [1.931, 5.138, 20.105], [5.862, 3.46, 22.155], [3.372, 1.712, 23.934], [8.59, 6.969, 21.966], [4.518, 1.661, 20.316], [0.617, 6.964, 22.166], [3.284, 3.458, 19.866], [3.834, 5.124, 16.654], [9.71, 5.216, 20.339], [3.373, 8.702, 23.922], [7.331, 6.96, 23.548], [9.918, 3.513, 18.456], [9.997, 5.215, 22.453], [5.645, 0.316, 14.141], [1.745, 8.71, 16.475], [7.326, 3.465, 23.548], [3.338, 6.941, 21.974], [8.279, 6.903, 19.785], [3.058, 10.476, 19.838], [9.997, 8.71, 22.465], [3.332, 10.464, 21.977], [3.333, 3.452, 21.968], [3.371, 5.198, 23.928], [9.998, 1.713, 22.46], [0.93, 1.713, 23.99], [0.928, 5.213, 23.986], [7.329, 10.462, 23.556], [5.71, 8.74, 18.526], [2.023, 1.766, 20.111], [0.61, 3.463, 22.169], [2.082, 10.458, 23.565], [6.182, 8.708, 23.979], [0.611, 10.46, 22.182], [8.477, 3.413, 19.861], [5.621, 5.382, 18.262], [6.176, 5.211, 23.977], [1.699, 0.1, 18.202], [8.618, 5.219, 23.918], [0.55, 5.164, 18.643], [5.806, 1.659, 18.527], [7.132, 8.754, 20.09], [9.804, 1.772, 20.38], [2.081, 6.955, 23.558], [1.233, 0.086, 15.78], [5.013, 8.882, 16.468], [4.741, 1.712, 22.457], [9.637, 8.658, 20.255], [6.179, 1.718, 23.981], [6.948, 1.58, 12.175], [4.351, 7.1, 18.285], [4.749, 8.706, 22.455], [0.565, 1.779, 18.668], [5.856, 10.462, 22.171], [9.621, 0.184, 18.531], [2.081, 3.459, 23.556], [5.863, 6.957, 22.157], [4.46, 5.304, 20.264], [3.107, 3.586, 14.128], [1.053, 4.606, 16.069], [2.027, 3.412, 18.144], [2.788, 3.526, 16.134], [3.208, 7.207, 16.199], [8.329, 9.236, 11.36], [6.559, 4.916, 16.67], [4.504, 0.275, 15.939], [7.247, 1.733, 19.994], [7.415, 3.46, 15.771], [1.803, 6.742, 18.146], [4.367, 8.965, 13.171], [7.217, 4.976, 19.606], [0.076, 1.605, 16.596], [9.679, 6.724, 18.311], [3.908, 7.276, 14.197], [7.984, 1.394, 14.895], [6.16, 2.764, 10.53], [8.696, 0.648, 16.693], [0.394, 8.647, 18.266], [3.14, 9.894, 14.705], [7.092, 10.35, 18.02], [5.509, 1.83, 16.523], [7.788, 2.396, 17.497]]}, "structure_after_r2SCAN": {"cell_angstrom": [10.5, 10.5, 29.0], "elements": "Si Si Si O Si O Si O O O O Si Si Si Si O O Si O Si Si O O Si O Si O O Si O O Si O Si O Si Si O Si Si Si O O O O O O O O Si O O O O Si O O O O O O O O O O O O O O O O O O Hf Hf O O O O O O O O O Hf O O O O O O O O Hf O O O Hf O Hf O O Hf O Hf Hf Hf O O O Hf O O Hf Hf O O Hf O O Hf Hf O O O Hf Hf O O Hf Hf O Hf O O O O Hf Hf O O Hf O O O O O Sn Ce O O Sn O Sn O Ce O O O O O Ce Sn Ce O O O O", "tags": "101111000111011101011101101001101000010001110000010101001001000001010111211112112111222122212111221211221122222222112222112121111211212112121221111111111111111111111111", "positions_angstrom": [[2.849, 6.232, 11.241], [4.583, 10.281, 5.93], [5.695, 6.347, 11.027], [10.376, 0.37, 11.633], [10.604, 5.266, 15.031], [3.894, 2.337, 11.744], [7.96, 3.932, 8.316], [3.571, 0.845, 5.172], [2.392, 4.998, 7.434], [2.756, 4.676, 11.602], [5.839, 6.841, 9.491], [8.362, 7.601, 11.497], [2.43, 1.911, 5.689], [2.728, 3.326, 12.482], [3.572, 0.817, 11.143], [2.932, 0.798, 9.671], [4.439, 0.126, 7.533], [0.392, 6.552, 13.069], [9.932, 1.533, 7.188], [7.175, 1.737, 13.776], [9.501, 10.086, 10.567], [5.694, 4.763, 11.171], [4.771, 2.489, 8.71], [1.11, 0.878, 12.504], [10.409, 9.915, 16.307], [3.667, 1.329, 8.334], [2.985, 6.405, 9.636], [2.744, 3.464, 5.26], [8.448, 7.494, 6.487], [9.497, 7.192, 12.558], [0.884, 0.602, 14.039], [3.612, 7.319, 6.217], [1.622, 6.968, 12.057], [7.721, 10.218, 5.748], [0.664, 5.128, 5.568], [2.115, 6.365, 8.265], [6.062, 6.389, 7.955], [6.654, 3.246, 14.124], [2.249, 4.91, 5.809], [8.604, 1.15, 8.042], [9.87, 1.815, 5.584], [7.994, 3.769, 9.913], [10.424, 8.952, 9.827], [8.808, 6.887, 10.113], [9.361, 3.34, 5.247], [0.924, 1.578, 5.12], [7.606, 2.42, 7.857], [9.434, 7.773, 7.764], [8.337, 8.736, 5.446], [9.996, 7.506, 9.199], [4.711, 6.505, 7.095], [1.397, 2.439, 12.165], [7.852, 10.403, 7.361], [0.44, 6.897, 14.684], [9.651, 4.77, 5.99], [9.295, 4.494, 7.563], [0.656, 6.435, 8.966], [6.132, 10.405, 5.403], [3.072, 6.178, 5.161], [4.964, 10.529, 11.273], [4.128, 8.732, 5.631], [7.008, 7.414, 7.18], [8.808, 6.131, 5.656], [6.715, 4.896, 7.945], [2.352, 7.602, 7.226], [6.841, 7.167, 11.891], [8.712, 0.802, 5.005], [2.49, 10.554, 12.084], [2.51, 1.845, 7.316], [8.886, 0.706, 9.563], [9.162, 4.758, 15.42], [0.376, 4.935, 13.397], [9.193, 2.012, 23.959], [3.611, 7.214, 19.903], [8.843, 10.701, 19.985], [3.311, 1.754, 16.117], [5.044, 9.012, 20.27], [9.163, 3.762, 22.004], [5.015, 0.374, 18.372], [4.28, 6.945, 11.666], [1.508, 8.998, 24.032], [2.535, 8.96, 19.975], [7.485, 7.39, 18.364], [5.404, 3.753, 18.584], [5.317, 5.5, 22.489], [9.196, 9.004, 23.968], [9.16, 10.751, 22.012], [2.511, 5.402, 20.1], [6.437, 3.753, 22.192], [3.947, 2.004, 23.971], [9.166, 7.262, 22.003], [5.088, 1.954, 20.354], [1.193, 7.256, 22.203], [3.828, 3.737, 19.888], [3.946, 5.382, 16.187], [10.312, 5.524, 20.367], [3.949, 8.995, 23.959], [7.907, 7.253, 23.585], [10.47, 3.769, 18.521], [10.573, 5.508, 22.49], [6.153, 0.486, 14.165], [2.26, 8.92, 16.401], [7.902, 3.758, 23.585], [3.914, 7.234, 22.011], [8.912, 7.238, 19.844], [3.62, 10.746, 19.873], [10.573, 9.003, 22.502], [3.908, 10.757, 22.014], [3.908, 3.744, 22.005], [3.947, 5.491, 23.965], [10.574, 2.006, 22.497], [1.506, 2.006, 24.027], [1.504, 5.506, 24.023], [7.904, 10.755, 23.593], [6.29, 9.024, 18.565], [2.592, 2.053, 20.118], [1.185, 3.756, 22.206], [2.658, 10.751, 23.602], [6.758, 9.001, 24.016], [1.186, 10.753, 22.219], [9.065, 3.677, 19.928], [6.284, 5.674, 18.49], [6.752, 5.504, 24.014], [2.256, 0.349, 18.232], [9.194, 5.512, 23.956], [1.098, 5.45, 18.631], [6.349, 1.946, 18.582], [7.702, 9.066, 20.14], [10.377, 2.039, 20.422], [2.656, 7.247, 23.596], [1.77, 0.306, 15.74], [5.52, 9.187, 16.552], [5.316, 2.005, 22.495], [10.215, 8.962, 20.264], [6.754, 2.01, 24.018], [7.317, 1.719, 12.162], [4.952, 7.291, 18.31], [5.325, 8.999, 22.492], [1.128, 2.044, 18.69], [6.432, 10.754, 22.208], [10.163, 0.515, 18.53], [2.657, 3.752, 23.594], [6.439, 7.25, 22.194], [5.041, 5.582, 20.325], [2.984, 3.57, 14.03], [1.192, 4.872, 16.182], [2.545, 3.702, 18.125], [2.888, 3.728, 16.036], [3.853, 7.457, 16.228], [8.324, 9.223, 11.311], [6.732, 5.192, 16.691], [5.013, 0.543, 15.926], [7.807, 2.029, 20.034], [7.55, 3.663, 15.841], [2.383, 7.026, 18.172], [4.869, 9.226, 13.088], [7.841, 5.28, 19.717], [0.676, 1.918, 16.588], [10.251, 7.024, 18.33], [4.717, 7.637, 14.209], [8.431, 1.638, 14.903], [6.204, 2.766, 10.578], [9.247, 1.012, 16.692], [0.975, 8.93, 18.254], [3.648, 10.198, 14.644], [7.644, 10.648, 18.063], [6.05, 2.09, 16.54], [8.27, 2.712, 17.529]]}, "run_times": ["melt and quench of 2 cells with the learned potential PET-MAD, 64 runs (168 atoms): 2,200 to 5,643 s each on 4 vCPUs (AMD EPYC, Intel Xeon).", "r²SCAN relaxation, 127 runs (168 atoms): 482 to 7,716 s each on 16 vCPUs (AMD EPYC, Intel Xeon).", "HSE06 single point, 4 runs (168 atoms): 494 to 1,278 s each on 16 vCPUs (AMD EPYC, Intel Xeon)."]}